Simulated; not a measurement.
{"formula": "SrSnF6", "space_group": "Fm-3m", "property": "point defect", "of": {"defect": "interstitial H"}, "method": {"name": "DD-RSH-CAM supercell at one k-point, with the atoms held where r²SCAN left them after a search in PBEsol, and corrected for its size", "program": "VASP 6.6.1, with our DFT code for the band gap and the permittivities, and pydefect 0.10.1 for the correction", "known_error": "Hydrogen's levels were 0.13 eV from measured ones on average in eight semiconductors, though in wide gaps it came out deep where a shallow state is also seen."}, "notes": ["Charges from +1 to −1 were calculated, in a supercell of 48 atoms whose images lie 10.7 Å apart. There, at one mean-value k-point, away from Γ, VASP relaxed eight defect structures with PBEsol, and then, with r²SCAN, the best at each charge that the defect held. A relaxation stops, often at its first step in the second functional, once it is predicted to gain under 4 meV more in the first or 8 meV in the second, and that gain is counted. One that runs out of steps may have up to 50 meV left. The size correction (after Kumagai and Oba) uses a static permittivity of 4.3.", "VASP then ran DD-RSH-CAM on three of the defect's structures and on the perfect cell, with the atoms held. Those are the states that were stable in r²SCAN or might become so, and the hybrid hasn't tested any other charge. The valence-band top is the perfect cell's highest level, moved by r²SCAN's step from its k-point to the true top, and the gap of 13.6 eV is DD-RSH-CAM's by our DFT code. These values leave out spin–orbit coupling, which hardly changes the ground state's gap. DD-RSH-CAM's share of exact exchange falls from 100% at short range to 56% at long range, which is the inverse of the crystal's electronic permittivity, and is half way between at 0.4 Å.", "Only its likeliest places were calculated, so a lower one may have been missed. Only the nearest neighbours are listed, so longer bonds may be left out.", "In our tests on seven alkali halides, DD-RSH-CAM's gap was within 0.45 eV of the measured one in five, and 0.8 and 1.3 eV too wide in the two fluorides. So this gap may be too wide, and levels may lie nearer one edge or both than is given.", "The remaining notes are on the crystal's structure and ground state.", "The gap of a halide in r²SCAN is typically 25 to 35% too narrow, by our tests."], "caution": "Some of these results are doubtful; see the notes after them.", "values": {"host_band_gap_eV": 13.64, "stable_charges": [1, -1], "transition_levels": [{"charges": "+1/-1", "above_valence_band_eV": 10.03, "below_conduction_band_eV": 3.6}]}, "structure": {"cell": {"a": 8.756}, "sites": [["Sr", "4a", 0, 0, 0], ["Sn", "4b", 0.5, 0.5, 0.5], ["F", "24e", 0.275, 0, 0]], "relaxed_in": "r²SCAN", "starting_structure": "a calculated one, made by putting other elements into a structure from the Materials Project or the Crystallography Open Database and relaxing it with the learned potential PET-OMat"}, "ground_state": {"method": "r²SCAN", "program": "our DFT code", "energy_above_hull_meV_per_atom": 16, "magnetic_order": "none"}, "notes_on_the_results": {"notes": ["As the Fermi level rises through the gap, the defect's charge goes from +1 to −1. (+1/−1) lies 10.03 eV above the valence-band top and 3.60 eV below the conduction-band bottom. It takes more than one electron at once (negative U), and there the charge 0 lies 0.16 eV higher.", "Counting from the valence-band top, the study from r²SCAN's energies, in HSE06's gap of 8.1 eV, has (+1/−1) at 5.99 eV. That puts (+1/−1) 2.11 eV below HSE06's conduction-band bottom.", "At a charge of +1, it has 2 F at 1.13 to 1.19 Å. At a charge of −1, it has 1 Sn at 1.71 Å, and 3 F atoms have moved 0.6 to 0.7 Å away from it.", "At a charge of −1, DD-RSH-CAM leaves a force of 1.5 eV/Å, net of any in the perfect cell, on an atom, so that state might gain up to some tenths of an eV by relaxing.", "At a charge of −1 at least one starting structure didn't settle, or rearranged the whole cell, and is left out.", "The remaining notes are on the crystal's structure and ground state.", "The crystal lies 16 meV per atom above another structure of this formula, one from our own calculations in space group P4_2/m."]}, "run_times": {"this_property": ["Our DFT code, r²SCAN DFPT permittivity and Born charges with their ground state (8 atoms, 4×4×4 k-mesh, further k-points of its own for the field's response): 17 s on 4 vCPUs (AMD EPYC).", "Our DFT code, RPA@r²SCAN dielectric matrix at one q-point with its ground state (8 atoms, 4 k-points, 700 empty bands, 150 eV screening cutoff): 11 s on 16 vCPUs (Intel Xeon).", "Our DFT code, DD-RSH-CAM single point (8 atoms, 3×3×3 k-mesh): 12 s on 16 vCPUs (Intel Xeon).", "Our DFT code, HSE06 single point (8 atoms, 3×3×3 k-mesh): 7 s on 16 vCPUs (AMD EPYC).", "Our DFT code, r²SCAN single point with band energies (8 atoms, 5×5×5 k-mesh, bands at 4 k-points): 7 s on 4 vCPUs (AMD EPYC).", "Our DFT code, r²SCAN DFPT Γ-point phonons, permittivity and Born charges with their ground state (8 atoms, 4×4×4 k-mesh, further k-points of its own for the field's response): 36 s on 4 vCPUs (AMD EPYC).", "pydefect, finite-size charge corrections, 10 runs: 1 to 3 s each on 4 vCPUs (AMD EPYC), summing to 23 s.", "Its runs, timed or not, include those on the perfect crystal, and the semilocal search for the defect's structures."]}}